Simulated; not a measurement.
{"material": "amorphous Y₀.₆Zr₀.₄O₁.₇ on GaN", "family": "amorphous insulators on GaN and silicon carbide", "design": {"channel": "GaN", "host": "Y", "guest": "Zr", "share": 0.4, "nitrogen": 0}, "what": "one periodic stack of amorphous Y₀.₆Zr₀.₄O₁.₇ and GaN(0001), with two interfaces", "formula": "Ga120Y24Zr16H18N120O77", "method": "Quenched from the melt with the learned potential PET-MAD, and partly relaxed in r²SCAN with the channel's inner planes held. The barriers use this stack's line-up, HSE06 edges for the channel, and dielectric-dependent PBE0 edges for the vibrating glass. The channel is two mirrored halves, whose backs are capped with hydrogen and face each other across a gap.", "check_against_measurements": {"summary": "Barriers for holes were compared with 18 photoemission values from three groups, mostly of simple oxides on GaN. A change of insulator within one group's values was 0.63 eV off, against 1.03 eV for predicting no change, but among the metal oxides alone it was hardly better than predicting no change. Barriers for electrons failed the same check (1.6 eV off, no better than no change), and oxynitrides, the interface's own dipole and the other properties are unchecked.", "properties": {"barrier for holes": {"bar": "missed, with an error in a change of 0.63 eV, where 0.5 was allowed and predicting no change gives 1.03", "least_change_taken_as_resolved": "0.65 eV"}}, "failed": {"barrier for electrons": "an error in a change of 1.63 eV, against a bar of 0.50 and 1.60 for predicting no change"}}, "known_limit": "Against 12 measured cases on GaN and SiC, ten of this method's conduction edges were within about 0.8 eV, as often high as low. MgO's was about 3 eV too low, and that of an oxide of Al and Ti 1.5 eV too high. So a change in the barrier for electrons between insulators was no better than predicting none.", "caveats": ["By our own rule, a cell is partly crystallised if its cations' strongest Bragg peak is over half a perfect crystal's. Glassy ones have 0.15 to 0.4 of it, and some lie between.", "The hybrid's gaps of these glasses can miss those of real films by about 2 eV either way. Silica's is 9.9 eV against a measured 8.9 (Afanas'ev and Stesmans, 2000), and MgO's barriers on GaN are 2.3 eV for holes and 0.1 for electrons, against a measured 1.2 and 2.8 (Supardan and colleagues, 2019)."], "quench_ps": 13.8, "partly_crystallised": false, "strongest_bragg_peak_of_the_cations": 0.36, "barriers_ev": {"electrons": 2.401, "holes": 0.276}, "r2scan_gap_at_one_k_point_ev": 1.656, "largest_force_left_ev_angstrom": 0.1, "structure_from_learned_potential": {"lattice_angstrom": [[9.567, 5.524, 0.0], [-9.567, 5.524, 0.0], [0.0, 0.0, 47.791]], "sites_fractional": [["Ga", 0.9957, 0.491, 0.5889], ["Ga", 0.1643, 0.8297, 0.5865], ["Ga", 0.9947, 0.9932, 0.5874], ["Ga", 0.1612, 0.3228, 0.5882], ["Ga", 0.3273, 0.6584, 0.5869], ["Ga", 0.333, 0.1632, 0.5874], ["Ga", 0.5001, 0.4972, 0.5868], ["Ga", 0.6588, 0.8273, 0.5882], ["Ga", 0.4957, 0.9956, 0.5872], ["Ga", 0.6658, 0.3307, 0.589], ["Ga", 0.8312, 0.6635, 0.5879], ["Ga", 0.831, 0.1619, 0.579], ["N", 0.1604, 0.6589, 0.5741], ["N", 0.3318, 0.9964, 0.5732], ["N", 0.1633, 0.1588, 0.5739], ["N", 0.3299, 0.492, 0.5739], ["N", 0.4947, 0.829, 0.5738], ["N", 0.5004, 0.3295, 0.5741], ["N", 0.6656, 0.6654, 0.574], ["N", 0.8276, 0.9932, 0.5735], ["N", 0.6641, 0.1643, 0.574], ["N", 0.8308, 0.4948, 0.5746], ["N", 0.9957, 0.8279, 0.5734], ["N", 0.9983, 0.329, 0.5732], ["Ga", 0.1658, 0.6657, 0.5332], ["Ga", 0.3327, 0.9995, 0.5327], ["Ga", 0.1666, 0.1657, 0.5332], ["Ga", 0.3333, 0.499, 0.5331], ["Ga", 0.4994, 0.8327, 0.533], ["Ga", 0.5, 0.3329, 0.5331], ["Ga", 0.6668, 0.6665, 0.5331], ["Ga", 0.8327, 0.9968, 0.532], ["Ga", 0.6643, 0.1669, 0.5321], ["Ga", 0.8332, 0.4995, 0.5335], ["Ga", 0.9995, 0.8323, 0.5329], ["Ga", 0.0022, 0.3355, 0.532], ["N", 0.0, 0.5, 0.5194], ["N", 0.1667, 0.8333, 0.5194], ["N", 0.0, 0.0, 0.5194], ["N", 0.1667, 0.3333, 0.5194], ["N", 0.3333, 0.6667, 0.5194], ["N", 0.3333, 0.1667, 0.5194], ["N", 0.5, 0.5, 0.5194], ["N", 0.6667, 0.8333, 0.5194], ["N", 0.5, 0.0, 0.5194], ["N", 0.6667, 0.3333, 0.5194], ["N", 0.8333, 0.6667, 0.5194], ["N", 0.8333, 0.1667, 0.5194], ["Ga", 0.0, 0.5, 0.4784], ["Ga", 0.1667, 0.8333, 0.4784], ["Ga", 0.0, 0.0, 0.4784], ["Ga", 0.1667, 0.3333, 0.4784], ["Ga", 0.3333, 0.6667, 0.4784], ["Ga", 0.3333, 0.1667, 0.4784], ["Ga", 0.5, 0.5, 0.4784], ["Ga", 0.6667, 0.8333, 0.4784], ["Ga", 0.5, 0.0, 0.4784], ["Ga", 0.6667, 0.3333, 0.4784], ["Ga", 0.8333, 0.6667, 0.4784], ["Ga", 0.8333, 0.1667, 0.4784], ["N", 0.1667, 0.6667, 0.465], ["N", 0.3333, 1.0, 0.465], ["N", 0.1667, 0.1667, 0.465], ["N", 0.3333, 0.5, 0.465], ["N", 0.5, 0.8333, 0.465], ["N", 0.5, 0.3333, 0.465], ["N", 0.6667, 0.6667, 0.465], ["N", 0.8333, 1.0, 0.465], ["N", 0.6667, 0.1667, 0.465], ["N", 0.8333, 0.5, 0.465], ["N", 0.0, 0.8333, 0.465], ["N", 1.0, 0.3333, 0.465], ["Ga", 0.1667, 0.6667, 0.4241], ["Ga", 0.3333, 1.0, 0.4241], ["Ga", 0.1667, 0.1667, 0.4241], ["Ga", 0.3333, 0.5, 0.4241], ["Ga", 0.5, 0.8333, 0.4241], ["Ga", 0.5, 0.3333, 0.4241], ["Ga", 0.6667, 0.6667, 0.4241], ["Ga", 0.8333, 1.0, 0.4241], ["Ga", 0.6667, 0.1667, 0.4241], ["Ga", 0.8333, 0.5, 0.4241], ["Ga", 0.0, 0.8333, 0.4241], ["Ga", 1.0, 0.3333, 0.4241], ["N", 0.0, 0.5, 0.4107], ["N", 0.1667, 0.8333, 0.4107], ["N", 0.0, 0.0, 0.4107], ["N", 0.1667, 0.3333, 0.4107], ["N", 0.3333, 0.6667, 0.4107], ["N", 0.3333, 0.1667, 0.4107], ["N", 0.5, 0.5, 0.4107], ["N", 0.6667, 0.8333, 0.4107], ["N", 0.5, 0.0, 0.4107], ["N", 0.6667, 0.3333, 0.4107], ["N", 0.8333, 0.6667, 0.4107], ["N", 0.8333, 0.1667, 0.4107], ["Ga", 0.0, 0.5, 0.3697], ["Ga", 0.1667, 0.8333, 0.3697], ["Ga", 0.0, 0.0, 0.3697], ["Ga", 0.1667, 0.3333, 0.3697], ["Ga", 0.3333, 0.6667, 0.3697], ["Ga", 0.3333, 0.1667, 0.3697], ["Ga", 0.5, 0.5, 0.3697], ["Ga", 0.6667, 0.8333, 0.3697], ["Ga", 0.5, 0.0, 0.3697], ["Ga", 0.6667, 0.3333, 0.3697], ["Ga", 0.8333, 0.6667, 0.3697], ["Ga", 0.8333, 0.1667, 0.3697], ["N", 0.1667, 0.6667, 0.3563], ["N", 0.3333, 1.0, 0.3563], ["N", 0.1667, 0.1667, 0.3563], ["N", 0.3333, 0.5, 0.3563], ["N", 0.5, 0.8333, 0.3563], ["N", 0.5, 0.3333, 0.3563], ["N", 0.6667, 0.6667, 0.3563], ["N", 0.8333, 1.0, 0.3563], ["N", 0.6667, 0.1667, 0.3563], ["N", 0.8333, 0.5, 0.3563], ["N", 0.0, 0.8333, 0.3563], ["N", 1.0, 0.3333, 0.3563], ["H", 0.3333, 1.0, 0.335], ["H", 0.1667, 0.1667, 0.335], ["H", 0.3333, 0.5, 0.335], ["H", 0.5, 0.8333, 0.335], ["H", 0.6667, 0.6667, 0.335], ["H", 0.6667, 0.1667, 0.335], ["H", 0.8333, 0.5, 0.335], ["H", 0.0, 0.8333, 0.335], ["H", 1.0, 0.3333, 0.335], ["Ga", 0.0105, 0.5069, 0.9986], ["Ga", 0.1712, 0.836, 0.997], ["Ga", 0.9982, 0.9987, 0.9977], ["Ga", 0.1694, 0.3346, 0.0068], ["Ga", 0.3385, 0.6729, 0.9993], ["Ga", 0.3423, 0.1733, 0.9999], ["Ga", 0.5045, 0.5017, 0.0009], ["Ga", 0.6732, 0.838, 0.9977], ["Ga", 0.5036, 0.0017, 0.0069], ["Ga", 0.6704, 0.3376, 0.0003], ["Ga", 0.8373, 0.6689, 0.0068], ["Ga", 0.8382, 0.1692, 0.9985], ["N", 0.1727, 0.6729, 0.0132], ["N", 0.3357, 0.0026, 0.0133], ["N", 0.1693, 0.1658, 0.0128], ["N", 0.3367, 0.5037, 0.0136], ["N", 0.5065, 0.8359, 0.0139], ["N", 0.5053, 0.3371, 0.0147], ["N", 0.6704, 0.6707, 0.0139], ["N", 0.8365, 0.0031, 0.0131], ["N", 0.6714, 0.1705, 0.0134], ["N", 0.8406, 0.5022, 0.0135], ["N", 0.0058, 0.8367, 0.0131], ["N", 0.003, 0.3372, 0.0137], ["Ga", 0.1674, 0.6679, 0.0537], ["Ga", 0.3318, 0.9997, 0.0547], ["Ga", 0.1665, 0.1647, 0.0546], ["Ga", 0.335, 0.502, 0.055], ["Ga", 0.5011, 0.8321, 0.0549], ["Ga", 0.5006, 0.3336, 0.0547], ["Ga", 0.6662, 0.6677, 0.055], ["Ga", 0.8335, 0.0001, 0.0536], ["Ga", 0.6689, 0.1685, 0.0549], ["Ga", 0.8345, 0.4991, 0.0549], ["Ga", 0.0027, 0.8356, 0.0545], ["Ga", 0.9987, 0.3337, 0.0548], ["N", 0.0, 0.5, 0.0677], ["N", 0.1667, 0.8333, 0.0677], ["N", 0.0, 0.0, 0.0677], ["N", 0.1667, 0.3333, 0.0677], ["N", 0.3333, 0.6667, 0.0677], ["N", 0.3333, 0.1667, 0.0677], ["N", 0.5, 0.5, 0.0677], ["N", 0.6667, 0.8333, 0.0677], ["N", 0.5, 0.0, 0.0677], ["N", 0.6667, 0.3333, 0.0677], ["N", 0.8333, 0.6667, 0.0677], ["N", 0.8333, 0.1667, 0.0677], ["Ga", 0.0, 0.5, 0.1087], ["Ga", 0.1667, 0.8333, 0.1087], ["Ga", 0.0, 0.0, 0.1087], ["Ga", 0.1667, 0.3333, 0.1087], ["Ga", 0.3333, 0.6667, 0.1087], ["Ga", 0.3333, 0.1667, 0.1087], ["Ga", 0.5, 0.5, 0.1087], ["Ga", 0.6667, 0.8333, 0.1087], ["Ga", 0.5, 0.0, 0.1087], ["Ga", 0.6667, 0.3333, 0.1087], ["Ga", 0.8333, 0.6667, 0.1087], ["Ga", 0.8333, 0.1667, 0.1087], ["N", 0.1667, 0.6667, 0.1221], ["N", 0.3333, 1.0, 0.1221], ["N", 0.1667, 0.1667, 0.1221], ["N", 0.3333, 0.5, 0.1221], ["N", 0.5, 0.8333, 0.1221], ["N", 0.5, 0.3333, 0.1221], ["N", 0.6667, 0.6667, 0.1221], ["N", 0.8333, 1.0, 0.1221], ["N", 0.6667, 0.1667, 0.1221], ["N", 0.8333, 0.5, 0.1221], ["N", 0.0, 0.8333, 0.1221], ["N", 1.0, 0.3333, 0.1221], ["Ga", 0.1667, 0.6667, 0.163], ["Ga", 0.3333, 1.0, 0.163], ["Ga", 0.1667, 0.1667, 0.163], ["Ga", 0.3333, 0.5, 0.163], ["Ga", 0.5, 0.8333, 0.163], ["Ga", 0.5, 0.3333, 0.163], ["Ga", 0.6667, 0.6667, 0.163], ["Ga", 0.8333, 1.0, 0.163], ["Ga", 0.6667, 0.1667, 0.163], ["Ga", 0.8333, 0.5, 0.163], ["Ga", 0.0, 0.8333, 0.163], ["Ga", 1.0, 0.3333, 0.163], ["N", 0.0, 0.5, 0.1764], ["N", 0.1667, 0.8333, 0.1764], ["N", 0.0, 0.0, 0.1764], ["N", 0.1667, 0.3333, 0.1764], ["N", 0.3333, 0.6667, 0.1764], ["N", 0.3333, 0.1667, 0.1764], ["N", 0.5, 0.5, 0.1764], ["N", 0.6667, 0.8333, 0.1764], ["N", 0.5, 0.0, 0.1764], ["N", 0.6667, 0.3333, 0.1764], ["N", 0.8333, 0.6667, 0.1764], ["N", 0.8333, 0.1667, 0.1764], ["Ga", 0.0, 0.5, 0.2174], ["Ga", 0.1667, 0.8333, 0.2174], ["Ga", 0.0, 0.0, 0.2174], ["Ga", 0.1667, 0.3333, 0.2174], ["Ga", 0.3333, 0.6667, 0.2174], ["Ga", 0.3333, 0.1667, 0.2174], ["Ga", 0.5, 0.5, 0.2174], ["Ga", 0.6667, 0.8333, 0.2174], ["Ga", 0.5, 0.0, 0.2174], ["Ga", 0.6667, 0.3333, 0.2174], ["Ga", 0.8333, 0.6667, 0.2174], ["Ga", 0.8333, 0.1667, 0.2174], ["N", 0.1667, 0.6667, 0.2308], ["N", 0.3333, 1.0, 0.2308], ["N", 0.1667, 0.1667, 0.2308], ["N", 0.3333, 0.5, 0.2308], ["N", 0.5, 0.8333, 0.2308], ["N", 0.5, 0.3333, 0.2308], ["N", 0.6667, 0.6667, 0.2308], ["N", 0.8333, 1.0, 0.2308], ["N", 0.6667, 0.1667, 0.2308], ["N", 0.8333, 0.5, 0.2308], ["N", 0.0, 0.8333, 0.2308], ["N", 1.0, 0.3333, 0.2308], ["H", 0.3333, 1.0, 0.2521], ["H", 0.1667, 0.1667, 0.2521], ["H", 0.3333, 0.5, 0.2521], ["H", 0.5, 0.8333, 0.2521], ["H", 0.6667, 0.6667, 0.2521], ["H", 0.6667, 0.1667, 0.2521], ["H", 0.8333, 0.5, 0.2521], ["H", 0.0, 0.8333, 0.2521], ["H", 1.0, 0.3333, 0.2521], ["O", 0.9701, 0.971, 0.6252], ["Zr", 0.3405, 0.2637, 0.7091], ["O", 0.3657, 0.6336, 0.6797], ["O", 0.1455, 0.3072, 0.6257], ["O", 0.7561, 0.9292, 0.8001], ["O", 0.8696, 0.4841, 0.7835], ["O", 0.4591, 0.4424, 0.7319], ["Y", 0.8571, 0.0454, 0.9305], ["O", 0.0784, 0.4417, 0.7469], ["Y", 0.1528, 0.0056, 0.6484], ["O", 0.8095, 0.7098, 0.7897], ["O", 0.5338, 0.257, 0.8576], ["Y", 0.2582, 0.3433, 0.8937], ["O", 0.6341, 0.7942, 0.8456], ["O", 0.3663, 0.2314, 0.9083], ["O", 0.2044, 0.7034, 0.8612], ["O", 0.8463, 0.187, 0.9612], ["Y", 0.1834, 0.6833, 0.9323], ["O", 0.6179, 0.8476, 0.7438], ["Zr", 0.874, 0.3866, 0.748], ["Zr", 0.4913, 0.1468, 0.6532], ["O", 0.2242, 0.3736, 0.6895], ["O", 0.48, 0.9632, 0.7958], ["Y", 0.6388, 0.5211, 0.7639], ["O", 0.238, 0.9482, 0.8991], ["Y", 0.7042, 0.3593, 0.816], ["Zr", 0.5225, 0.3559, 0.9368], ["O", 0.3425, 0.1543, 0.6258], ["Zr", 0.5032, 0.6714, 0.9352], ["O", 0.3571, 0.6902, 0.9619], ["O", 0.0227, 0.7542, 0.7366], ["Y", 0.6859, 0.1966, 0.873], ["O", 0.6858, 0.6418, 0.6796], ["O", 0.976, 0.3545, 0.6976], ["O", 0.3153, 0.5995, 0.9108], ["O", 0.2752, 0.0019, 0.8315], ["O", 0.0572, 0.9408, 0.782], ["O", 0.8283, 0.5007, 0.6742], ["O", 0.666, 0.3617, 0.9082], ["O", 0.8262, 0.4371, 0.8563], ["Zr", 0.661, 0.4925, 0.6512], ["Zr", 0.0298, 0.1865, 0.7012], ["Y", 0.0214, 0.6554, 0.6495], ["O", 0.8155, 0.1935, 0.9058], ["O", 0.6433, 0.1542, 0.6788], ["O", 0.2316, 0.1943, 0.8599], ["Zr", 0.1831, 0.5331, 0.7049], ["O", 0.3335, 0.6123, 0.7348], ["Y", 0.2653, 0.4154, 0.7604], ["O", 0.4809, 0.5914, 0.7794], ["O", 0.6698, 0.8322, 0.9602], ["O", 0.8824, 0.1047, 0.6707], ["O", 0.8831, 0.066, 0.7293], ["O", 0.9941, 0.5736, 0.9059], ["Y", 0.3174, 0.4614, 0.6468], ["Y", 0.2337, 0.8969, 0.7133], ["O", 0.7268, 0.173, 0.8285], ["O", 0.5091, 0.0108, 0.6257], ["Zr", 0.9803, 0.627, 0.8657], ["Y", 0.4949, 0.113, 0.7616], ["O", 0.2642, 0.3494, 0.8052], ["Y", 0.6221, 0.4865, 0.873], ["O", 0.6786, 0.355, 0.9626], ["O", 0.1764, 0.2337, 0.7362], ["O", 0.8299, 0.6863, 0.8662], ["O", 0.9767, 0.4632, 0.6273], ["O", 0.7472, 0.7052, 0.7327], ["O", 0.0393, 0.7264, 0.8248], ["Y", 0.8481, 0.3692, 0.9326], ["O", 0.6618, 0.319, 0.6289], ["Zr", 0.4301, 0.5285, 0.8202], ["O", 0.1811, 0.851, 0.9593], ["Zr", 0.0133, 0.7416, 0.7805], ["O", 0.1327, 0.6728, 0.6913], ["O", 0.1568, 0.8321, 0.6246], ["O", 0.3254, 0.6452, 0.625], ["Zr", 0.804, 0.794, 0.8302], ["O", 0.4223, 0.9206, 0.734], ["O", 0.4839, 0.3206, 0.6741], ["Y", 0.8293, 0.8983, 0.7603], ["O", 0.6449, 0.8299, 0.6264], ["O", 0.4035, 0.5125, 0.8622], ["O", 0.8209, 0.6425, 0.6266], ["O", 0.2085, 0.7563, 0.7831], ["O", 0.3916, 0.7126, 0.8202], ["Zr", 0.2606, 0.8096, 0.8243], ["O", 0.7135, 0.1905, 0.749], ["Y", 0.1852, 0.044, 0.934], ["Zr", 0.6211, 0.9636, 0.8229], ["O", 0.607, 0.5137, 0.8258], ["O", 0.98, 0.8122, 0.6768], ["O", 0.5189, 0.5093, 0.912], ["O", 0.1558, 0.1062, 0.6883], ["O", 0.5131, 0.9652, 0.8598], ["Y", 0.6734, 0.0274, 0.7141], ["O", 0.594, 0.8159, 0.907], ["O", 0.5588, 0.3108, 0.782], ["O", 0.6257, 0.861, 0.6838], ["O", 0.509, 0.5062, 0.9632], ["O", 0.3621, 0.1907, 0.9622], ["Y", 0.5416, 0.6726, 0.7115], ["O", 0.3527, 0.1193, 0.7308], ["O", 0.0272, 0.5169, 0.9609], ["O", 0.3311, 0.9841, 0.6728], ["O", 0.7781, 0.4784, 0.7308], ["O", 0.0844, 0.1689, 0.9168], ["Y", 0.848, 0.2951, 0.6596], ["Zr", 0.8611, 0.6567, 0.7064], ["Y", 0.1488, 0.0999, 0.817], ["O", 0.9633, 0.9698, 0.839], ["Y", 0.4355, 0.734, 0.8725], ["O", 0.5102, 0.4944, 0.6257], ["Zr", 0.3356, 0.0985, 0.87], ["Y", 0.4223, 0.7722, 0.7677], ["O", 0.9916, 0.9894, 0.9602], ["Y", 0.468, 0.8222, 0.6506], ["Y", 0.8041, 0.8719, 0.6571]]}, "structure_after_r2scan": {"lattice_angstrom": [[9.567, 5.524, 0.0], [-9.567, 5.524, 0.0], [0.0, 0.0, 47.791]], "sites_fractional": [["Ga", 0.9953, 0.4923, 0.5891], ["Ga", 0.1638, 0.8313, 0.5865], ["Ga", 0.9938, 0.9938, 0.5874], ["Ga", 0.1621, 0.3244, 0.5879], ["Ga", 0.3274, 0.66, 0.5868], ["Ga", 0.3318, 0.1637, 0.5873], ["Ga", 0.4992, 0.4983, 0.5868], ["Ga", 0.6586, 0.8288, 0.5883], ["Ga", 0.495, 0.9969, 0.5873], ["Ga", 0.665, 0.3323, 0.5892], ["Ga", 0.8304, 0.6642, 0.5878], ["Ga", 0.8312, 0.1631, 0.5797], ["N", 0.1601, 0.6602, 0.5741], ["N", 0.3313, 0.9974, 0.5731], ["N", 0.1627, 0.1593, 0.5737], ["N", 0.33, 0.4937, 0.5736], ["N", 0.4946, 0.8306, 0.5737], ["N", 0.4998, 0.3308, 0.574], ["N", 0.665, 0.6667, 0.5739], ["N", 0.8273, 0.9944, 0.5733], ["N", 0.6641, 0.1658, 0.5741], ["N", 0.8304, 0.4956, 0.5744], ["N", 0.9951, 0.8288, 0.5732], ["N", 0.9984, 0.3304, 0.5732], ["Ga", 0.1657, 0.6659, 0.5334], ["Ga", 0.3327, 0.9997, 0.5329], ["Ga", 0.1665, 0.1657, 0.5332], ["Ga", 0.3333, 0.4993, 0.5331], ["Ga", 0.4992, 0.8329, 0.5332], ["Ga", 0.5, 0.3331, 0.5333], ["Ga", 0.6668, 0.6667, 0.5333], ["Ga", 0.8327, 0.9971, 0.5322], ["Ga", 0.6643, 0.1671, 0.5325], ["Ga", 0.8331, 0.4997, 0.5337], ["Ga", 0.9992, 0.8323, 0.533], ["Ga", 0.0022, 0.3356, 0.5323], ["N", 0.0, 0.5, 0.5194], ["N", 0.1667, 0.8333, 0.5194], ["N", 0.0, 0.0, 0.5194], ["N", 0.1667, 0.3333, 0.5194], ["N", 0.3333, 0.6667, 0.5194], ["N", 0.3333, 0.1667, 0.5194], ["N", 0.5, 0.5, 0.5194], ["N", 0.6667, 0.8333, 0.5194], ["N", 0.5, 0.0, 0.5194], ["N", 0.6667, 0.3333, 0.5194], ["N", 0.8333, 0.6667, 0.5194], ["N", 0.8333, 0.1667, 0.5194], ["Ga", 0.0, 0.5, 0.4784], ["Ga", 0.1667, 0.8333, 0.4784], ["Ga", 0.0, 0.0, 0.4784], ["Ga", 0.1667, 0.3333, 0.4784], ["Ga", 0.3333, 0.6667, 0.4784], ["Ga", 0.3333, 0.1667, 0.4784], ["Ga", 0.5, 0.5, 0.4784], ["Ga", 0.6667, 0.8333, 0.4784], ["Ga", 0.5, 0.0, 0.4784], ["Ga", 0.6667, 0.3333, 0.4784], ["Ga", 0.8333, 0.6667, 0.4784], ["Ga", 0.8333, 0.1667, 0.4784], ["N", 0.1667, 0.6667, 0.465], ["N", 0.3333, 1.0, 0.465], ["N", 0.1667, 0.1667, 0.465], ["N", 0.3333, 0.5, 0.465], ["N", 0.5, 0.8333, 0.465], ["N", 0.5, 0.3333, 0.465], ["N", 0.6667, 0.6667, 0.465], ["N", 0.8333, 1.0, 0.465], ["N", 0.6667, 0.1667, 0.465], ["N", 0.8333, 0.5, 0.465], ["N", 0.0, 0.8333, 0.465], ["N", 1.0, 0.3333, 0.465], ["Ga", 0.1667, 0.6667, 0.4241], ["Ga", 0.3333, 1.0, 0.4241], ["Ga", 0.1667, 0.1667, 0.4241], ["Ga", 0.3333, 0.5, 0.4241], ["Ga", 0.5, 0.8333, 0.4241], ["Ga", 0.5, 0.3333, 0.4241], ["Ga", 0.6667, 0.6667, 0.4241], ["Ga", 0.8333, 1.0, 0.4241], ["Ga", 0.6667, 0.1667, 0.4241], ["Ga", 0.8333, 0.5, 0.4241], ["Ga", 0.0, 0.8333, 0.4241], ["Ga", 1.0, 0.3333, 0.4241], ["N", 0.0, 0.5, 0.4107], ["N", 0.1667, 0.8333, 0.4107], ["N", 0.0, 0.0, 0.4107], ["N", 0.1667, 0.3333, 0.4107], ["N", 0.3333, 0.6667, 0.4107], ["N", 0.3333, 0.1667, 0.4107], ["N", 0.5, 0.5, 0.4107], ["N", 0.6667, 0.8333, 0.4107], ["N", 0.5, 0.0, 0.4107], ["N", 0.6667, 0.3333, 0.4107], ["N", 0.8333, 0.6667, 0.4107], ["N", 0.8333, 0.1667, 0.4107], ["Ga", 0.0, 0.5, 0.3697], ["Ga", 0.1667, 0.8333, 0.3697], ["Ga", 0.0, 0.0, 0.3697], ["Ga", 0.1667, 0.3333, 0.3697], ["Ga", 0.3333, 0.6667, 0.3697], ["Ga", 0.3333, 0.1667, 0.3697], ["Ga", 0.5, 0.5, 0.3697], ["Ga", 0.6667, 0.8333, 0.3697], ["Ga", 0.5, 0.0, 0.3697], ["Ga", 0.6667, 0.3333, 0.3697], ["Ga", 0.8333, 0.6667, 0.3697], ["Ga", 0.8333, 0.1667, 0.3697], ["N", 0.1667, 0.6667, 0.3563], ["N", 0.3333, 1.0, 0.3563], ["N", 0.1667, 0.1667, 0.3563], ["N", 0.3333, 0.5, 0.3563], ["N", 0.5, 0.8333, 0.3563], ["N", 0.5, 0.3333, 0.3563], ["N", 0.6667, 0.6667, 0.3563], ["N", 0.8333, 1.0, 0.3563], ["N", 0.6667, 0.1667, 0.3563], ["N", 0.8333, 0.5, 0.3563], ["N", 0.0, 0.8333, 0.3563], ["N", 1.0, 0.3333, 0.3563], ["H", 0.3333, 1.0, 0.335], ["H", 0.1667, 0.1667, 0.335], ["H", 0.3333, 0.5, 0.335], ["H", 0.5, 0.8333, 0.335], ["H", 0.6667, 0.6667, 0.335], ["H", 0.6667, 0.1667, 0.335], ["H", 0.8333, 0.5, 0.335], ["H", 0.0, 0.8333, 0.335], ["H", 1.0, 0.3333, 0.335], ["Ga", 0.0094, 0.5075, 0.9983], ["Ga", 0.1701, 0.8372, 0.9961], ["Ga", 0.9975, 0.0007, 0.9973], ["Ga", 0.1688, 0.3358, 0.0063], ["Ga", 0.3372, 0.674, 0.999], ["Ga", 0.3419, 0.1747, 0.9989], ["Ga", 0.5018, 0.5021, 0.0007], ["Ga", 0.6727, 0.839, 0.9977], ["Ga", 0.5025, 0.0025, 0.0063], ["Ga", 0.6691, 0.3395, 0.9997], ["Ga", 0.8364, 0.6695, 0.0063], ["Ga", 0.8367, 0.1705, 0.9983], ["N", 0.1718, 0.6743, 0.0131], ["N", 0.3348, 0.0039, 0.0129], ["N", 0.1693, 0.1675, 0.0126], ["N", 0.3352, 0.5052, 0.0137], ["N", 0.5059, 0.8372, 0.0139], ["N", 0.5039, 0.3378, 0.0145], ["N", 0.6693, 0.6705, 0.0138], ["N", 0.8358, 0.0046, 0.0131], ["N", 0.6698, 0.172, 0.0132], ["N", 0.84, 0.5033, 0.0135], ["N", 0.0045, 0.8378, 0.0127], ["N", 0.0024, 0.3378, 0.0135], ["Ga", 0.1673, 0.6681, 0.0534], ["Ga", 0.3316, 1.0, 0.0542], ["Ga", 0.1666, 0.165, 0.0542], ["Ga", 0.3346, 0.502, 0.0548], ["Ga", 0.501, 0.8324, 0.0546], ["Ga", 0.5004, 0.3336, 0.0544], ["Ga", 0.6661, 0.6677, 0.0547], ["Ga", 0.8335, 0.0004, 0.0534], ["Ga", 0.6685, 0.1686, 0.0545], ["Ga", 0.8344, 0.4993, 0.0546], ["Ga", 0.0026, 0.8357, 0.0541], ["Ga", 0.9988, 0.3339, 0.0545], ["N", 0.0, 0.5, 0.0677], ["N", 0.1667, 0.8333, 0.0677], ["N", 0.0, 0.0, 0.0677], ["N", 0.1667, 0.3333, 0.0677], ["N", 0.3333, 0.6667, 0.0677], ["N", 0.3333, 0.1667, 0.0677], ["N", 0.5, 0.5, 0.0677], ["N", 0.6667, 0.8333, 0.0677], ["N", 0.5, 0.0, 0.0677], ["N", 0.6667, 0.3333, 0.0677], ["N", 0.8333, 0.6667, 0.0677], ["N", 0.8333, 0.1667, 0.0677], ["Ga", 0.0, 0.5, 0.1087], ["Ga", 0.1667, 0.8333, 0.1087], ["Ga", 0.0, 0.0, 0.1087], ["Ga", 0.1667, 0.3333, 0.1087], ["Ga", 0.3333, 0.6667, 0.1087], ["Ga", 0.3333, 0.1667, 0.1087], ["Ga", 0.5, 0.5, 0.1087], ["Ga", 0.6667, 0.8333, 0.1087], ["Ga", 0.5, 0.0, 0.1087], ["Ga", 0.6667, 0.3333, 0.1087], ["Ga", 0.8333, 0.6667, 0.1087], ["Ga", 0.8333, 0.1667, 0.1087], ["N", 0.1667, 0.6667, 0.1221], ["N", 0.3333, 1.0, 0.1221], ["N", 0.1667, 0.1667, 0.1221], ["N", 0.3333, 0.5, 0.1221], ["N", 0.5, 0.8333, 0.1221], ["N", 0.5, 0.3333, 0.1221], ["N", 0.6667, 0.6667, 0.1221], ["N", 0.8333, 1.0, 0.1221], ["N", 0.6667, 0.1667, 0.1221], ["N", 0.8333, 0.5, 0.1221], ["N", 0.0, 0.8333, 0.1221], ["N", 1.0, 0.3333, 0.1221], ["Ga", 0.1667, 0.6667, 0.163], ["Ga", 0.3333, 1.0, 0.163], ["Ga", 0.1667, 0.1667, 0.163], ["Ga", 0.3333, 0.5, 0.163], ["Ga", 0.5, 0.8333, 0.163], ["Ga", 0.5, 0.3333, 0.163], ["Ga", 0.6667, 0.6667, 0.163], ["Ga", 0.8333, 1.0, 0.163], ["Ga", 0.6667, 0.1667, 0.163], ["Ga", 0.8333, 0.5, 0.163], ["Ga", 0.0, 0.8333, 0.163], ["Ga", 1.0, 0.3333, 0.163], ["N", 0.0, 0.5, 0.1764], ["N", 0.1667, 0.8333, 0.1764], ["N", 0.0, 0.0, 0.1764], ["N", 0.1667, 0.3333, 0.1764], ["N", 0.3333, 0.6667, 0.1764], ["N", 0.3333, 0.1667, 0.1764], ["N", 0.5, 0.5, 0.1764], ["N", 0.6667, 0.8333, 0.1764], ["N", 0.5, 0.0, 0.1764], ["N", 0.6667, 0.3333, 0.1764], ["N", 0.8333, 0.6667, 0.1764], ["N", 0.8333, 0.1667, 0.1764], ["Ga", 0.0, 0.5, 0.2174], ["Ga", 0.1667, 0.8333, 0.2174], ["Ga", 0.0, 0.0, 0.2174], ["Ga", 0.1667, 0.3333, 0.2174], ["Ga", 0.3333, 0.6667, 0.2174], ["Ga", 0.3333, 0.1667, 0.2174], ["Ga", 0.5, 0.5, 0.2174], ["Ga", 0.6667, 0.8333, 0.2174], ["Ga", 0.5, 0.0, 0.2174], ["Ga", 0.6667, 0.3333, 0.2174], ["Ga", 0.8333, 0.6667, 0.2174], ["Ga", 0.8333, 0.1667, 0.2174], ["N", 0.1667, 0.6667, 0.2308], ["N", 0.3333, 1.0, 0.2308], ["N", 0.1667, 0.1667, 0.2308], ["N", 0.3333, 0.5, 0.2308], ["N", 0.5, 0.8333, 0.2308], ["N", 0.5, 0.3333, 0.2308], ["N", 0.6667, 0.6667, 0.2308], ["N", 0.8333, 1.0, 0.2308], ["N", 0.6667, 0.1667, 0.2308], ["N", 0.8333, 0.5, 0.2308], ["N", 0.0, 0.8333, 0.2308], ["N", 1.0, 0.3333, 0.2308], ["H", 0.3333, 1.0, 0.2521], ["H", 0.1667, 0.1667, 0.2521], ["H", 0.3333, 0.5, 0.2521], ["H", 0.5, 0.8333, 0.2521], ["H", 0.6667, 0.6667, 0.2521], ["H", 0.6667, 0.1667, 0.2521], ["H", 0.8333, 0.5, 0.2521], ["H", 0.0, 0.8333, 0.2521], ["H", 1.0, 0.3333, 0.2521], ["O", 0.9675, 0.9729, 0.6249], ["Zr", 0.3368, 0.2671, 0.7092], ["O", 0.364, 0.6391, 0.6796], ["O", 0.15, 0.3116, 0.6252], ["O", 0.7382, 0.9193, 0.799], ["O", 0.8707, 0.489, 0.7827], ["O", 0.4577, 0.448, 0.7312], ["Y", 0.8532, 0.0513, 0.9302], ["O", 0.0794, 0.4476, 0.747], ["Y", 0.1494, 0.0086, 0.6489], ["O", 0.8113, 0.7142, 0.789], ["O", 0.5337, 0.2651, 0.8564], ["Y", 0.2444, 0.3482, 0.892], ["O", 0.6339, 0.8041, 0.8468], ["O", 0.3635, 0.2511, 0.9074], ["O", 0.2065, 0.7111, 0.862], ["O", 0.8397, 0.1902, 0.9611], ["Y", 0.1809, 0.6808, 0.9322], ["O", 0.6175, 0.8509, 0.7431], ["Zr", 0.8738, 0.3911, 0.7471], ["Zr", 0.4875, 0.1504, 0.6533], ["O", 0.218, 0.3806, 0.6897], ["O", 0.4808, 0.9686, 0.7965], ["Y", 0.6375, 0.5256, 0.7637], ["O", 0.236, 0.9647, 0.8976], ["Y", 0.7098, 0.3656, 0.8155], ["Zr", 0.5227, 0.3652, 0.9359], ["O", 0.3384, 0.1547, 0.6255], ["Zr", 0.5041, 0.6757, 0.9351], ["O", 0.3555, 0.694, 0.9617], ["O", 0.0215, 0.7568, 0.7364], ["Y", 0.6814, 0.2002, 0.8731], ["O", 0.6844, 0.6481, 0.6789], ["O", 0.9685, 0.3599, 0.6992], ["O", 0.3124, 0.5924, 0.9108], ["O", 0.2721, 0.0081, 0.8309], ["O", 0.0582, 0.9459, 0.781], ["O", 0.8258, 0.5054, 0.674], ["O", 0.6595, 0.3556, 0.9076], ["O", 0.8257, 0.443, 0.8561], ["Zr", 0.6577, 0.4966, 0.6514], ["Zr", 0.0264, 0.1936, 0.7017], ["Y", 0.0187, 0.6593, 0.6496], ["O", 0.8142, 0.1985, 0.9056], ["O", 0.6392, 0.1568, 0.6784], ["O", 0.2271, 0.2029, 0.8582], ["Zr", 0.1821, 0.5392, 0.7055], ["O", 0.3341, 0.6208, 0.735], ["Y", 0.2645, 0.4217, 0.7604], ["O", 0.4796, 0.5948, 0.7794], ["O", 0.6701, 0.8326, 0.9603], ["O", 0.8832, 0.1149, 0.6702], ["O", 0.879, 0.0678, 0.729], ["O", 0.993, 0.5741, 0.9057], ["Y", 0.3163, 0.4657, 0.6474], ["Y", 0.2358, 0.8993, 0.7139], ["O", 0.7291, 0.1785, 0.8288], ["O", 0.5041, 0.0131, 0.6255], ["Zr", 0.982, 0.6329, 0.8652], ["Y", 0.4916, 0.1177, 0.7624], ["O", 0.2634, 0.3545, 0.8048], ["Y", 0.6246, 0.4927, 0.8722], ["O", 0.6784, 0.3659, 0.9623], ["O", 0.1752, 0.2393, 0.7361], ["O", 0.8324, 0.6909, 0.8648], ["O", 0.9751, 0.4661, 0.6273], ["O", 0.7446, 0.709, 0.7323], ["O", 0.0427, 0.7258, 0.8244], ["Y", 0.8446, 0.3726, 0.9322], ["O", 0.6585, 0.3219, 0.6288], ["Zr", 0.4268, 0.5323, 0.8202], ["O", 0.1782, 0.8519, 0.9585], ["Zr", 0.0157, 0.7469, 0.7804], ["O", 0.1323, 0.6778, 0.6909], ["O", 0.1538, 0.8346, 0.6244], ["O", 0.3269, 0.6491, 0.6248], ["Zr", 0.7941, 0.7928, 0.8293], ["O", 0.4277, 0.9294, 0.7341], ["O", 0.4792, 0.3248, 0.6735], ["Y", 0.8273, 0.9001, 0.7599], ["O", 0.6453, 0.8373, 0.6262], ["O", 0.4066, 0.5169, 0.8626], ["O", 0.8185, 0.6426, 0.6262], ["O", 0.2143, 0.7701, 0.7827], ["O", 0.3887, 0.7134, 0.8206], ["Zr", 0.2641, 0.8174, 0.8244], ["O", 0.7107, 0.1969, 0.7489], ["Y", 0.1831, 0.0538, 0.9327], ["Zr", 0.6214, 0.9694, 0.8237], ["O", 0.6105, 0.5288, 0.8256], ["O", 0.9781, 0.8165, 0.6764], ["O", 0.5513, 0.5361, 0.9128], ["O", 0.1537, 0.1171, 0.6874], ["O", 0.5072, 0.9704, 0.8594], ["Y", 0.6675, 0.0309, 0.7146], ["O", 0.5852, 0.8259, 0.908], ["O", 0.5594, 0.3169, 0.7823], ["O", 0.6242, 0.8676, 0.6835], ["O", 0.495, 0.5036, 0.9632], ["O", 0.3617, 0.1938, 0.9613], ["Y", 0.54, 0.6777, 0.7112], ["O", 0.3519, 0.1234, 0.7305], ["O", 0.0248, 0.5168, 0.9608], ["O", 0.3269, 0.9879, 0.6729], ["O", 0.7759, 0.4821, 0.7301], ["O", 0.0761, 0.1692, 0.9152], ["Y", 0.8446, 0.3019, 0.6606], ["Zr", 0.8595, 0.6615, 0.7063], ["Y", 0.1439, 0.1045, 0.8159], ["O", 0.9549, 0.9711, 0.8361], ["Y", 0.4337, 0.7378, 0.8726], ["O", 0.5084, 0.4984, 0.6254], ["Zr", 0.3343, 0.1109, 0.8685], ["Y", 0.4286, 0.7789, 0.7683], ["O", 0.9921, 0.9988, 0.96], ["Y", 0.4664, 0.8267, 0.6508], ["Y", 0.8029, 0.8808, 0.6576]]}, "definitions": "The barrier for holes is the channel's valence edge less the insulator's, and that for electrons is the insulator's conduction edge less the channel's. By our own rule, the glass's valence edge passes over one filled level for every 20 anions, which in oxides usually puts it 0.2 to 0.7 eV under the highest, and with nitrogen can put it further. Its conduction edge passes over up to as many empty levels that are spread over fewer than ten atoms.", "run_times": ["r²SCAN and HSE06 on the channel's crystal (4 atoms): 11 s on 16 vCPUs (Intel Xeon).", "melt, quench and vibrations of the glass with PET-MAD, 6 runs (100 atoms): 1,414 to 1,990 s each on 4 vCPUs (AMD EPYC).", "r²SCAN relaxation of the glass in the DFT code, 6 runs (100 atoms): 198 to 527 s each on 16 vCPUs (AMD EPYC, Intel Xeon).", "levels of the glass in the DFT code, once with HSE06 and twice with dielectric-dependent PBE0, 6 runs (100 atoms): 188 to 588 s each on 16 vCPUs (AMD EPYC, Intel Xeon).", "melt and quench of the insulator on the channel with PET-MAD, 10 runs (285 atoms): 1,338 to 1,732 s each on 16 vCPUs (AMD EPYC, Intel Xeon).", "r²SCAN relaxation of the stack in the DFT code, 10 runs (375 atoms): 435 to 827 s each on 16 vCPUs (AMD EPYC, Intel Xeon)."]}